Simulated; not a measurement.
{"formula": "Sc3AgC", "space_group": "Pm-3m", "property": "magnetic ground state among collinear orders", "method": {"name": "r²SCAN", "program": "dft", "known_error": "On metals with no moment on V to Ni or in an f shell in our tests, it told rightly whether a magnet has a net moment or is an antiferromagnet in 4 of 7, gave moments to 7 of 18 that have no magnetic order, and made weak magnets' moments several times too large. Its competing phases and elements may have used any of our builds. Put on one zero, their energies agreed within 0.13 meV per atom in nine of ten, but about one magnetic run in fifty ended in another state."}, "notes": ["The moments are spins alone, and a site's is that within a sphere whose radius is about 0.4 of its atom's shortest bond."], "caution": "Some of these results are doubtful; see the notes after them.", "values": {"magnetic_order": "ferromagnetic", "kind_of_order_is_decided_in_this_method": true, "net_moment_μB_per_formula_unit": 1.59, "magnetisation_T": 0.2, "site_moments_μB": {"Sc": 0.16, "Ag": 0.15}, "spin_polarisation_at_fermi_level_percent": -10, "list_of_orders": [{"order": "parallel spins", "energy_meV_per_magnetic_atom": 0}, {"order": "no moments", "energy_meV_per_magnetic_atom": 18.6}]}, "structure": {"cell": {"a": 4.513}, "sites": [["Sc", "3c", 0, 0.5, 0.5], ["Ag", "1a", 0, 0, 0], ["C", "1b", 0.5, 0.5, 0.5]], "relaxed_in": "r²SCAN", "starting_structure": "a calculated one from the Open Quantum Materials Database"}, "ground_state": {"method": "r²SCAN", "program": "dft", "energy_above_hull_meV_per_atom": 19}, "notes_on_the_results": {"notes": ["By their coarse meshes of k-points, the list's energies can be several meV off.", "The polarisation is averaged over about 0.1 eV, and is negative since it favours the minority spin.", "The crystal lies 19 meV per atom above another structure of this formula, one from OQMD in space group I4/mcm.", "DFT often gives a metal weak moments that the real one lacks, so this one's may not be real.", "This is the lowest state found from seven collinear starts. The list's distances and energies, per Sc or Ag atom, are from rougher runs with fewer k-points, on the structure relaxed from parallel spins. With the full k-points, and relaxed only where that promised a gain, the best other state lies 18.8 meV per Sc or Ag atom higher."]}}